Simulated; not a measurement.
{"material": "amorphous Zn₆₆Si₂₆W₈ oxide", "nominal_atomic_percent": {"O": 58.68, "Si": 10.74, "W": 3.31, "Zn": 27.27}, "how_its_cells_were_made": "The learned potential PET-MAD-S 1.6 cooled 6 melts of about 100 atoms (starting temperature 3100 to 4100 K) at 68 to 90 K/ps, with its pressure corrected to DFT's, to 45% of their starting temperature, and then to 300 K in a few ps. VASP, in r²SCAN+rVV10 without spin, then relaxed each glass's atoms and volume at 0 K. Springs kept the hot anions from pairing. So fast a quench leaves more disorder than a real glass has, and the composition may really crystallise or unmix.", "cell": "Number 1 of 6. One cell's values scatter about the glass's.", "atoms_in_the_cell": {"O": 58, "Si": 11, "W": 3, "Zn": 27}, "structure": {"method": "A learned potential's quench, last relaxed in r²SCAN+rVV10 by our DFT code.", "cubic_cell_side_angstrom": 10.665, "positions_angstrom": {"O": [[5.8, 6.28, 8.44], [9.33, 10.02, 1.58], [5.91, 0.24, 2.72], [7.9, 8.98, 8.08], [1.47, 9.16, 3.71], [4.04, 4.29, 8.06], [2.34, 3.97, 0.3], [2.51, 9.87, 9.04], [9.24, 2.32, 9.67], [4.92, 9.6, 7.97], [10.46, 8.46, 8.0], [3.16, 0.04, 2.09], [0.3, 5.84, 3.83], [0.31, 5.23, 6.53], [3.77, 9.62, 4.87], [1.15, 8.97, 0.85], [7.3, 8.47, 1.61], [6.47, 8.25, 5.87], [7.29, 6.86, 3.7], [1.57, 9.02, 6.37], [10.27, 3.16, 4.15], [0.83, 2.43, 7.57], [8.86, 4.8, 8.4], [3.81, 8.68, 0.52], [1.26, 6.86, 9.59], [10.44, 5.17, 0.74], [1.57, 1.18, 5.2], [1.46, 0.9, 0.25], [7.27, 1.19, 0.52], [2.63, 7.15, 4.95], [0.65, 4.44, 9.13], [9.92, 10.62, 6.5], [8.35, 4.07, 2.44], [6.79, 0.42, 5.75], [9.04, 8.07, 10.32], [10.21, 2.25, 1.72], [4.02, 4.98, 2.79], [2.71, 4.04, 5.56], [4.99, 7.76, 2.81], [5.01, 2.92, 1.58], [4.24, 0.53, 10.18], [2.03, 6.47, 1.6], [9.71, 10.44, 9.43], [3.66, 5.94, 10.12], [8.23, 1.63, 3.5], [3.28, 6.77, 7.65], [9.66, 7.46, 2.17], [9.67, 8.31, 5.47], [2.51, 2.8, 2.88], [6.22, 6.08, 1.32], [5.39, 5.91, 5.32], [7.97, 6.02, 6.03], [9.2, 2.67, 6.8], [4.86, 2.79, 4.18], [6.73, 1.71, 8.68], [6.26, 3.49, 6.73], [3.82, 1.29, 7.63], [7.24, 3.73, 10.36]], "Si": [[3.93, 0.03, 8.67], [8.92, 8.5, 1.23], [9.24, 8.97, 8.99], [10.6, 9.13, 6.5], [4.22, 5.8, 8.61], [2.39, 8.75, 4.96], [4.07, 3.38, 2.84], [6.5, 7.27, 2.34], [9.25, 2.77, 2.93], [6.76, 6.76, 5.26], [7.62, 2.17, 9.96]], "W": [[2.51, 9.96, 0.44], [10.38, 4.0, 7.71], [1.51, 5.56, 0.13]], "Zn": [[4.17, 6.76, 1.08], [4.74, 4.07, 5.71], [2.49, 2.25, 6.51], [7.41, 1.94, 6.81], [10.17, 1.15, 8.2], [9.77, 6.35, 5.29], [4.06, 6.39, 3.99], [8.02, 9.54, 6.09], [9.55, 5.57, 2.51], [5.22, 9.97, 6.07], [0.86, 7.61, 2.76], [1.34, 4.12, 4.09], [2.19, 0.73, 3.55], [9.09, 4.35, 10.37], [2.05, 8.1, 8.39], [2.32, 5.74, 6.37], [1.47, 2.56, 1.2], [5.32, 1.09, 0.98], [4.55, 9.62, 2.98], [5.11, 2.74, 8.25], [7.76, 0.22, 2.18], [6.33, 1.54, 4.15], [7.11, 5.02, 7.56], [10.14, 0.73, 0.43], [6.18, 8.11, 8.08], [6.51, 4.18, 1.44], [10.41, 1.69, 5.46]]}}, "density": {"method": "The volume that VASP's r²SCAN+rVV10 gave after the learned potential's quench.", "known_error": "It was 4% from the measured density (root mean square) in 45 oxide glasses and dense films.", "g_per_cm3": 4.86}, "thermal_conductivity": {"method": "Calculated by the harmonic theory of Allen and Feldman, in r²SCAN+rVV10 without spin, by our plane-wave PAW DFT code. That relaxed the cell's atoms again at its volume, to 0.003 eV/Å, and found its force constants by perturbation theory, at 500 eV and Γ. They were interpolated to 4×4×4 wavevectors, with the long-ranged forces of the Born charges. A mode's diffusivity sums its couplings to the others by the heat flux, and we gave that sum's delta function a Gaussian's standard deviation of 1.1 meV, which is four spacings of the lower half of the modes. The modes have Bose–Einstein statistics, and the structure is frozen at every temperature. Anharmonicity, the long free paths of sound waves, any electrons' heat and a film's interfaces are left out.", "known_error": "It usually reads low, and it failed its check on films. For about 55 bulk oxide glasses at room temperature, it gave a median 0.8 of the measured value, and 0.65 to 1.1 for eight in ten. About a quarter of those were measured as diffusivities, which we multiplied by our own heat capacities. For 19 oxide and nitride films the median was 0.8 too, but that range was 0.5 to 1.6, and it predicted the changes between one laboratory's films no better than assuming none. In–Zn and In–Ga–Zn oxides read 0.45 to 0.75, and no oxide of Hf or Zr could be checked. Other temperatures are nearly unchecked, and the cold values can be much lower still, as Si₃N₄'s was at 100 K.", "at_300_k_w_per_m_k": 0.651, "along_x_y_and_z_at_300_k_w_per_m_k": [0.669, 0.632, 0.653], "by_temperature_w_per_m_k": {"100 K": 0.396, "150 K": 0.503, "200 K": 0.571, "250 K": 0.618, "300 K": 0.651, "400 K": 0.695, "500 K": 0.721, "600 K": 0.737}}, "dielectric_response": {"method": "Perturbation theory in r²SCAN+rVV10 by our DFT code, on a shifted 2×2×2 mesh, with the ions' part from the harmonic modes at Γ. One soft mode can dominate that part in a cell.", "known_error": "These weren't themselves checked against measurements. In 356 oxide cells both constants were a median 2% above those of a method in VASP, whose static constant erred by about 25% against measured oxides. That one was 1.6 to 1.8 times too high for five of nine films with much La or Zr, and only 0.4 to 0.6 of the four highest measured constants, those of Nb₂O₅, SrTa₂O₆, LaLuO₃ and a bismuth borate.", "electronic_dielectric_constant": 3.38, "static_dielectric_constant": 12.3, "mean_born_charges_e": {"O": -1.89, "Si": 3.19, "W": 5.46, "Zn": 2.15}}, "run_times": ["r²SCAN+rVV10 relaxation, perturbation theory with a field and Allen–Feldman sums in our DFT code (99 atoms): 630 s on 16 vCPUs (AMD EPYC)."]}